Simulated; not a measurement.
{"material": "Sc₅Pb₃ on ZnO(000-1)", "family": "contacts to zinc oxide and gallium oxide", "design": {"semiconductor": "ZnO", "face": "(000-1)", "contact": "Sc5Pb3"}, "name": "Sc₅Pb₃ on ZnO(000-1)", "semiconductor": "ZnO", "semiconductor_face": "(000-1)", "contact": "Sc5Pb3", "contact_structure": "relaxed from COD 2310215", "contact_space_group": "P6_3/mcm", "spin": "none, so any magnetic order is left out", "terminating_element": null, "segregated_element": null, "method": "Periodic cells of alternating semiconductor and contact, each with two interfaces and its own orientation of the contact, which takes the strain. The learned potential PET-MAD chose each cell's endings and arrangement. Our DFT code then relaxed all but the semiconductor's middle in r²SCAN (PAW, 480 eV). A barrier joins r²SCAN's Fermi level to the bulk's HSE06 band edges through the electrostatic potential in that middle, with spin–orbit coupling in the valence edge. It is the named face's, and the interface energy is the mean of that face's and the opposite one's. The interface energy is against the bulk semiconductor and the strained contact, whose strain energy is the learned potential's, at the chemical potentials given, which are in the middle of any range that is left free, and against the pure element for any added atoms. That with no reservoir has each cell at the potentials that favour it least, of those that the two crystals allow. A relaxation has settled once its forces are under 0.12 eV/Å and the next step promises under 0.03 eV, or once they are under 0.35 eV/Å and two steps have gained under 0.03 eV.", "check_against_measurements": {"summary": "This method failed its comparison with measurements on such contacts. Against published electron barriers of 28 contacts on ZnO and β-Ga₂O₃, it was 0.57 eV off (root mean square), and 0.28 eV too low on average. The difference between two contacts was 0.75 eV off, which is worse than the 0.25 eV of predicting none, as it makes barriers vary with the metal far more than measured ones do. Compounds and interface energies are unchecked. That comparison came before the search was made to favour stoichiometric faces, and a rerun of most of its cases was still worse than predicting none. The calculated gaps of ZnO and β-Ga₂O₃ are only 2.50 and 4.19 eV, against a measured 3.35 (as quoted in Allen's thesis, University of Canterbury, 2008) and 4.88 (as quoted by Mock et al., Physical Review B 96, 245205, 2017), so hole barriers are probably too low. So these values are this method's, and aren't known to be a real contact's.", "properties": {}}, "notes": ["on this polar face the barrier is rough, as the potential's slope in the semiconductor's middle is followed in a straight line to the face", "every interface is clean and at 0 K; the search lets the outer 3 to 4 Å of each crystal mix, which for a reactive metal can take up most or all of the contact, as that may be only 11 Å thick", "the search is short and can miss the lowest arrangement, and the barriers have no image lowering or band bending", "the k-mesh is shifted to leave out the zone's centre, so states at a band's very edge aren't sampled; a negative barrier means that the Fermi level lies in the band, and its size is rough", "VASP supplied the band edges' small steps from the k-mesh to the true extrema, and the spin–orbit shift", "in choosing the cells, any more or less O than a stoichiometric face has was priced at whichever end of the semiconductor's range of chemical potentials favours it least", "the search could add or remove outer atoms, so the element that meets the contact needn't be the one that usually ends this face"], "caution": "Some of these results are doubtful; see the notes after them.", "electron_barrier_eV": -0.12, "hole_barrier_eV": 2.62, "hse06_band_gap_eV": 2.5, "interface_energy_J_per_m2": -4.27, "interface_energy_with_no_reservoir_J_per_m2": -2.46, "values_are": "means over the cells", "cells_without_a_result": 0, "barrier_standard_error_eV": 0.27, "barrier_standard_error_is": "from the 0.27 eV by which such a contact's cells usually scatter", "chemical_potentials_against_the_elements_eV": {"Zn": -1.64, "O": -1.64, "Sc": -0.5, "Pb": -0.83}, "cells": [{"contact_face": "(0001)", "contact_strains_percent": [0.7, 0.7], "area_angstrom2": 63.6, "formula": "O64Pb14Sc26Zn56", "electron_barrier_eV": -0.12, "hole_barrier_eV": 2.62, "interface_energy_J_per_m2": -4.27, "rough_electron_barrier_at_the_opposite_face_eV": -0.28, "depth_of_the_deepest_atom_whose_bonding_differs_from_the_bulks_angstrom": 5.5, "k_mesh": [4, 4, 1], "largest_force_eV_per_angstrom": 0.066, "relaxation_settled": true, "thickest_mixed_layer_angstrom": 6.0, "contact_atoms": 40, "contact_atoms_over_3.6_angstrom_from_the_semiconductors": 17, "structure_from_the_learned_potential": {"lattice_angstrom": [[6.478, 5.61, 0.0], [-8.097, 2.805, 0.0], [2.033, -1.01, 39.507]], "species": ["Sc", "Pb", "Pb", "Pb", "O", "Sc", "Sc", "Sc", "Sc", "Sc", "O", "O", "O", "O", "O", "O", "O", "Sc", "Sc", "Sc", "O", "O", "O", "O", "O", "O", "Zn", "Zn", "Zn", "Zn", "Zn", "Zn", "Zn", "Zn", "Zn", "Zn", "Zn", "Zn", "Zn", "Zn", "O", "O", "O", "O", "O", "O", "O", "Zn", "Zn", "Zn", "Zn", "Zn", "Zn", "Zn", "O", "O", "O", "O", "O", "O", "O", "Zn", "Zn", "Zn", "Zn", "Zn", "Zn", "Zn", "O", "O", "O", "O", "O", "O", "O", "Zn", "Zn", "Zn", "Zn", "Zn", "Zn", "Zn", "O", "O", "O", "O", "O", "O", "O", "Zn", "Zn", "Zn", "Zn", "Zn", "Zn", "Zn", "O", "O", "O", "O", "O", "O", "O", "Zn", "Zn", "Zn", "Zn", "Zn", "Zn", "Zn", "O", "O", "O", "O", "O", "O", "O", "Zn", "Zn", "Zn", "Zn", "Zn", "Zn", "Sc", "O", "O", "Sc", "Zn", "Sc", "O", "O", "Sc", "O", "O", "O", "Sc", "Sc", "Pb", "Sc", "O", "Pb", "Pb", "Pb", "Sc", "Sc", "Sc", "Sc", "Sc", "Pb", "Pb", "Sc", "Sc", "Pb", "Pb", "Pb", "Pb", "Pb", "Sc", "Sc", "Sc"], "cartesian_positions_angstrom": [[0.397, -0.84, -14.964], [0.746, 3.596, -15.235], [-4.596, 0.917, -14.484], [-2.64, 4.93, -14.132], [-0.1, 0.247, -13.434], [-1.678, 1.479, -12.846], [3.195, 3.934, -12.775], [-0.05, 4.598, -12.368], [-4.805, 3.016, -12.174], [-0.079, -1.117, -11.79], [-0.459, 2.683, -11.74], [-2.042, -0.348, -11.794], [-3.162, 2.255, -11.396], [3.067, 2.153, -11.883], [1.757, 4.394, -11.431], [-1.268, 5.444, -11.12], [1.518, -0.015, -11.191], [1.36, 2.346, -10.708], [-1.726, 3.365, -9.941], [-3.389, 0.302, -10.185], [0.187, 3.361, -9.237], [-2.157, 1.555, -8.998], [-4.954, 0.98, -9.172], [2.221, 1.465, -9.064], [3.74, 4.486, -8.925], [-2.638, 4.612, -8.658], [3.746, 2.599, -8.77], [-6.455, 2.284, -9.169], [-1.148, -0.03, -8.221], [0.703, 5.017, -8.15], [-1.501, 6.126, -8.102], [-3.735, 2.018, -7.758], [0.742, 2.06, -7.754], [-4.814, 2.764, -5.72], [-3.2, 5.68, -5.257], [-1.622, 2.813, -5.33], [-0.0, 5.586, -5.794], [0.07, 0.101, -5.776], [1.549, 2.762, -5.616], [3.182, 5.643, -5.329], [-6.39, 3.675, -4.916], [3.195, 3.732, -4.982], [-3.23, 3.8, -4.916], [-1.568, 6.632, -5.004], [-1.613, 0.922, -4.95], [-0.028, 3.774, -4.884], [1.545, 6.506, -4.893], [-6.478, 3.74, -2.929], [3.239, 3.74, -2.929], [-3.239, 3.74, -2.929], [-1.619, 6.545, -2.929], [-1.619, 0.935, -2.929], [0.0, 3.74, -2.929], [1.619, 6.545, -2.929], [-4.858, 2.805, -2.296], [-3.239, 5.61, -2.296], [-1.619, 2.805, -2.296], [0.0, 5.61, -2.296], [0.0, 0.0, -2.296], [1.619, 2.805, -2.296], [3.239, 5.61, -2.296], [-4.858, 2.805, -0.316], [-3.239, 5.61, -0.316], [-1.619, 2.805, -0.316], [0.0, 5.61, -0.316], [0.0, 0.0, -0.316], [1.619, 2.805, -0.316], [3.239, 5.61, -0.316], [-6.478, 3.74, 0.316], [3.239, 3.74, 0.316], [-3.239, 3.74, 0.316], [-1.619, 6.545, 0.316], [-1.619, 0.935, 0.316], [0.0, 3.74, 0.316], [1.619, 6.545, 0.316], [-6.478, 3.74, 2.296], [3.239, 3.74, 2.296], [-3.239, 3.74, 2.296], [-1.619, 6.545, 2.296], [-1.619, 0.935, 2.296], [0.0, 3.74, 2.296], [1.619, 6.545, 2.296], [-4.858, 2.805, 2.929], [-3.239, 5.61, 2.929], [-1.619, 2.805, 2.929], [0.0, 5.61, 2.929], [0.0, 0.0, 2.929], [1.619, 2.805, 2.929], [3.239, 5.61, 2.929], [-4.838, 2.776, 4.899], [-3.235, 5.611, 4.89], [-1.583, 2.816, 4.886], [-0.012, 5.596, 4.896], [0.002, -0.033, 4.906], [1.591, 2.816, 4.9], [3.205, 5.617, 4.888], [-6.47, 3.738, 5.478], [3.233, 3.742, 5.509], [-3.214, 3.734, 5.505], [-1.616, 6.514, 5.596], [-1.631, 0.934, 5.478], [-0.004, 3.759, 5.639], [1.589, 6.518, 5.6], [-1.675, 0.955, 7.411], [-6.389, 3.727, 7.424], [-3.153, 3.741, 7.444], [3.243, 3.722, 7.451], [1.549, 6.501, 7.571], [-1.645, 6.495, 7.566], [-0.023, 3.775, 7.62], [-8.08, 2.82, 7.915], [3.223, 5.585, 8.131], [-3.279, 5.575, 8.166], [-4.775, 2.793, 8.038], [-1.603, 2.77, 8.213], [1.62, 2.791, 8.118], [-0.045, 5.623, 8.507], [-0.077, 0.432, 9.764], [3.336, 5.452, 10.096], [-3.687, 5.539, 10.137], [-4.294, 2.885, 9.96], [-1.725, 2.3, 10.205], [1.68, 2.75, 10.054], [-0.33, 6.102, 10.548], [-6.111, 2.341, 10.482], [-2.22, 6.874, 10.548], [5.331, 5.198, 12.224], [-2.846, 3.685, 11.962], [1.51, 0.654, 12.067], [-0.216, 1.243, 13.054], [0.922, 5.364, 12.043], [2.301, 3.987, 12.547], [-0.927, 7.235, 12.788], [4.057, 4.404, 13.502], [1.321, 4.021, 14.339], [0.31, 2.139, 14.688], [0.304, 6.142, 13.762], [-4.654, 3.694, 14.058], [-3.486, 6.326, 15.211], [3.311, 3.514, 16.716], [-1.307, 4.548, 15.789], [6.251, 5.452, 17.14], [2.539, -1.266, 17.575], [1.606, 4.488, 16.298], [-3.22, 2.265, 16.044], [6.426, 2.797, 18.501], [2.531, 1.885, 17.601], [3.745, 5.998, 18.445], [-0.166, 1.35, 20.537], [1.139, 4.541, 19.397], [-0.658, 2.685, 17.919], [0.342, 7.176, 21.003], [-3.42, 3.185, 19.375], [-2.882, 6.825, 20.729], [0.374, 4.117, 22.423], [6.714, 5.782, 23.396], [-3.776, 2.81, 22.547], [-2.277, 5.355, 23.251], [2.722, 2.242, 21.168], [3.155, 5.5, 22.14]]}, "structure_relaxed_in_r2scan": {"lattice_angstrom": [[6.478, 5.61, 0.0], [-8.097, 2.805, 0.0], [2.047, -0.983, 39.676]], "species": ["Sc", "Pb", "Pb", "Pb", "O", "Sc", "Sc", "Sc", "Sc", "Sc", "O", "O", "O", "O", "O", "O", "O", "Sc", "Sc", "Sc", "O", "O", "O", "O", "O", "O", "Zn", "Zn", "Zn", "Zn", "Zn", "Zn", "Zn", "Zn", "Zn", "Zn", "Zn", "Zn", "Zn", "Zn", "O", "O", "O", "O", "O", "O", "O", "Zn", "Zn", "Zn", "Zn", "Zn", "Zn", "Zn", "O", "O", "O", "O", "O", "O", "O", "Zn", "Zn", "Zn", "Zn", "Zn", "Zn", "Zn", "O", "O", "O", "O", "O", "O", "O", "Zn", "Zn", "Zn", "Zn", "Zn", "Zn", "Zn", "O", "O", "O", "O", "O", "O", "O", "Zn", "Zn", "Zn", "Zn", "Zn", "Zn", "Zn", "O", "O", "O", "O", "O", "O", "O", "Zn", "Zn", "Zn", "Zn", "Zn", "Zn", "Zn", "O", "O", "O", "O", "O", "O", "O", "Zn", "Zn", "Zn", "Zn", "Zn", "Zn", "Sc", "O", "O", "Sc", "Zn", "Sc", "O", "O", "Sc", "O", "O", "O", "Sc", "Sc", "Pb", "Sc", "O", "Pb", "Pb", "Pb", "Sc", "Sc", "Sc", "Sc", "Sc", "Pb", "Pb", "Sc", "Sc", "Pb", "Pb", "Pb", "Pb", "Pb", "Sc", "Sc", "Sc"], "cartesian_positions_angstrom": [[0.398, -0.934, -15.078], [1.065, 3.554, -15.11], [-4.631, 0.944, -14.487], [-2.567, 4.75, -14.228], [-0.16, 0.15, -13.597], [-1.649, 1.441, -12.886], [3.257, 3.924, -12.779], [-0.018, 4.552, -12.422], [-4.671, 3.075, -12.242], [0.027, -1.08, -11.852], [-0.423, 2.616, -11.779], [-1.969, -0.355, -11.801], [-3.097, 2.214, -11.408], [3.219, 2.198, -11.829], [1.808, 4.385, -11.484], [-1.216, 5.462, -11.212], [1.593, 0.083, -11.36], [1.413, 2.344, -10.777], [-1.704, 3.273, -10.006], [-3.31, 0.253, -10.177], [0.224, 3.384, -9.308], [-2.136, 1.542, -8.972], [-4.9, 0.971, -9.201], [2.188, 1.422, -9.116], [3.774, 4.444, -8.882], [-2.65, 4.608, -8.841], [3.704, 2.549, -8.752], [-6.407, 2.275, -9.358], [-1.221, -0.002, -7.994], [0.586, 5.084, -8.152], [-1.603, 6.236, -8.762], [-3.776, 2.016, -7.803], [0.877, 2.238, -7.794], [-4.833, 2.75, -5.718], [-3.206, 5.682, -5.258], [-1.628, 2.825, -5.316], [-0.02, 5.586, -5.804], [0.006, 0.055, -5.795], [1.567, 2.744, -5.619], [3.194, 5.644, -5.355], [-6.436, 3.641, -4.92], [3.203, 3.74, -4.948], [-3.246, 3.799, -4.909], [-1.573, 6.589, -4.958], [-1.644, 0.949, -4.895], [-0.027, 3.767, -4.878], [1.551, 6.497, -4.892], [-6.478, 3.74, -2.929], [3.239, 3.74, -2.929], [-3.239, 3.74, -2.929], [-1.619, 6.545, -2.929], [-1.619, 0.935, -2.929], [0.0, 3.74, -2.929], [1.619, 6.545, -2.929], [-4.858, 2.805, -2.296], [-3.239, 5.61, -2.296], [-1.619, 2.805, -2.296], [0.0, 5.61, -2.296], [0.0, 0.0, -2.296], [1.619, 2.805, -2.296], [3.239, 5.61, -2.296], [-4.858, 2.805, -0.316], [-3.239, 5.61, -0.316], [-1.619, 2.805, -0.316], [0.0, 5.61, -0.316], [0.0, 0.0, -0.316], [1.619, 2.805, -0.316], [3.239, 5.61, -0.316], [-6.478, 3.74, 0.316], [3.239, 3.74, 0.316], [-3.239, 3.74, 0.316], [-1.619, 6.545, 0.316], [-1.619, 0.935, 0.316], [0.0, 3.74, 0.316], [1.619, 6.545, 0.316], [-6.478, 3.74, 2.296], [3.239, 3.74, 2.296], [-3.239, 3.74, 2.296], [-1.619, 6.545, 2.296], [-1.619, 0.935, 2.296], [0.0, 3.74, 2.296], [1.619, 6.545, 2.296], [-4.858, 2.805, 2.929], [-3.239, 5.61, 2.929], [-1.619, 2.805, 2.929], [0.0, 5.61, 2.929], [0.0, 0.0, 2.929], [1.619, 2.805, 2.929], [3.239, 5.61, 2.929], [-4.848, 2.792, 4.911], [-3.247, 5.622, 4.899], [-1.59, 2.832, 4.893], [-0.012, 5.61, 4.901], [-0.011, -0.015, 4.912], [1.585, 2.837, 4.902], [3.197, 5.636, 4.897], [-6.478, 3.758, 5.461], [3.224, 3.758, 5.499], [-3.221, 3.745, 5.5], [-1.62, 6.529, 5.565], [-1.643, 0.952, 5.48], [-0.009, 3.771, 5.634], [1.582, 6.538, 5.6], [-1.689, 0.996, 7.429], [-6.443, 3.776, 7.413], [-3.157, 3.765, 7.463], [3.214, 3.774, 7.454], [1.532, 6.537, 7.593], [-1.646, 6.514, 7.547], [-0.048, 3.8, 7.637], [-8.107, 2.833, 7.905], [3.203, 5.634, 8.132], [-3.295, 5.623, 8.098], [-4.818, 2.84, 7.996], [-1.621, 2.794, 8.223], [1.6, 2.829, 8.107], [-0.061, 5.648, 8.485], [-0.104, 0.343, 9.779], [3.437, 5.534, 10.091], [-3.78, 5.596, 10.083], [-4.516, 3.191, 9.895], [-1.557, 2.343, 10.288], [1.647, 2.769, 10.062], [-0.346, 6.089, 10.552], [-6.254, 2.374, 10.384], [-2.258, 6.7, 10.62], [5.368, 5.182, 12.25], [-3.034, 3.435, 11.91], [1.525, 0.658, 12.061], [-0.165, 1.275, 13.05], [0.914, 5.405, 12.02], [2.268, 4.026, 12.502], [-0.889, 7.249, 12.766], [4.046, 4.316, 13.406], [1.339, 4.141, 14.355], [0.278, 2.289, 14.633], [0.301, 6.108, 13.772], [-4.682, 3.561, 14.135], [-3.581, 6.251, 15.129], [3.143, 3.248, 16.51], [-1.363, 4.555, 15.801], [5.58, 5.882, 16.73], [2.784, -1.141, 17.825], [1.735, 4.627, 16.33], [-3.125, 2.138, 16.041], [6.587, 3.426, 18.17], [2.383, 1.855, 17.663], [3.93, 6.232, 19.371], [0.329, 1.166, 20.286], [1.443, 4.52, 19.458], [-0.58, 2.911, 18.047], [0.366, 6.845, 21.082], [-3.323, 3.609, 19.335], [-2.79, 6.596, 20.78], [0.397, 3.817, 22.43], [6.581, 5.537, 23.269], [-3.418, 2.316, 22.242], [-2.206, 5.019, 23.276], [2.858, 1.822, 21.672], [3.17, 5.002, 22.346]]}}], "notes_on_the_results": {"notes": ["in cell 1 one or more of the contact's atoms have at least four O neighbours, as in their oxide, which the mixed layer's thickness can miss; the barrier is that of this reacted interface", "in cell 1 the two interfaces together hold much more O than the semiconductor's formula gives, as the search could add and remove atoms; a real contact with less O to draw on could have another barrier", "at electron barriers under 0.37 eV the Fermi level is inside r²SCAN's own conduction band, whose electrons may hold the barrier up", "in its cell the two crystals have mixed, so the interface isn't abrupt: the barrier there is that of the mixed layer found, and not of the contact's own crystal and face, and the interface energy includes the heat of that reaction, as far as this thin cell and short search let it go", "the search could add or remove atoms at the chemical potentials given, as if from a reservoir, and the interface energy includes what that gained; had the two crystals been their only source, with pure elements left over, the same cells would give −2.46 J/m², or less if those elements reacted in turn", "in cell 1 the thin contact has sheared, changed its structure or lost its order, as most atoms in its middle have left its crystal's sites, and the interface energy includes what that gained"]}, "run_times": ["structure search with the learned potential PET-MAD (160 atoms): 647 s on 16 vCPUs (AMD EPYC).", "r²SCAN relaxation in our DFT code (160 atoms): 347 s on 16 vCPUs (Intel Xeon).", "r²SCAN single point in our DFT code (160 atoms): 2,030 s on 16 vCPUs (Intel Xeon)."]}